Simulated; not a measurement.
{"formula": "Fr2TlMo3F12", "space_group": "R-3m", "property": "band gap", "method": {"name": "HSE06, without phonons or spin–orbit coupling", "program": "dft", "known_error": "In our one test on a magnet of a 4d or 5d metal HSE06's gap was about 2 eV wider than the measured one, and in 44 magnetic insulators of 3d metals it missed by 0.7 eV on average."}, "notes": ["The least direct gap is taken within one spin.", "Spin–orbit coupling, which is left out, may narrow this gap.", "In our tests on 202 insulators with thallium, it took 0.15 eV off the gap in the median, and up to 1.0.", "Excitations within a partly filled d shell can absorb light far below this gap.", "An atomic sphere holds only a third to three quarters of a 4d or 5d ion's spin.", "Coordinates of k are in the reciprocal axes of the conventional cell.", "The remaining notes are on the crystal's structure and ground state.", "Nearly all the compounds of Fr from which the hull is built are copies of like elements' compounds, so a missing competing phase is likelier than usual.", "The gap in r²SCAN+U may be too narrow, but a U on Mo or W can also open a gap in a crystal that is really a metal.", "r²SCAN+U can choose the wrong magnetic order, or give one to a crystal that really has none."], "caution": "The crystal's structure or ground state is in some doubt; see the notes after the results.", "values": {"band_gap_eV": 3.33, "gap_type": "between opposite spins", "valence_top_at": "Γ", "conduction_bottom_at": "Γ", "least_direct_gap_eV": 3.39, "least_direct_gap_at": "zone-boundary point k = (0, 0, 1.5)", "band_gap_with_spin_orbit_eV": null, "sizes_of_the_largest_moments_within_atomic_spheres_μB": {"Mo": 1.7}}, "structure": {"cell": {"a": 7.857, "c": 19.569}, "sites": [["Fr", "6c", 0, 0, 0.3824], ["Tl", "3a", 0, 0, 0], ["Mo", "9d", 0.5, 0, 0.5], ["F", "18h", 0.1303, 0.8697, 0.1538], ["F", "18h", 0.1494, 0.8506, 0.7304]], "relaxed_in": "r²SCAN+U (U = 2.7 eV on Mo)", "starting_structure": "a guess, made by putting other elements into another crystal's structure, with its cell estimated from like compounds, by learned potentials and a fit to DFT's volumes"}, "ground_state": {"method": "r²SCAN+U", "program": "dft", "energy_above_hull_meV_per_atom": 3, "band_gap_eV": 3.51, "band_gap_with_spin_orbit_eV": 3.46, "magnetic_order": "ferrimagnetic", "kind_of_order_is_decided_in_this_method": false}, "notes_on_the_results": {"notes": ["The valence top is in the majority spin, and the conduction bottom in the other.", "HSE06 with spin–orbit coupling isn't set up here for magnets. The change that the coupling makes in r²SCAN+U would leave a gap of 3.28 eV, but what it does to this partly filled shell there needn't hold in HSE06.", "The remaining notes are on the crystal's structure and ground state.", "The magnetic order is undecided, since the lowest states are too close to rank with confidence.", "The gap depends on the order: in r²SCAN+U and on the same k-points, another state, with opposed spins and no net moment, has a gap that is 0.36 eV wider.", "In its magnetic order, a distortion strains the crystal by up to 0.3% and shifts atoms by up to 0.02 Å, which is averaged out in the structure that is given."]}, "run_times": {"this_property": ["HSE06 single point with band energies (18 atoms, 16 k-points, bands at 3 k-points, spin-polarised): 42 s on 32 vCPUs (Intel Xeon).", "PBEsol+U single point (18 atoms, 2×2×2 k-mesh, spin-polarised): 39 s on 4 vCPUs (Intel Xeon).", "HSE06 single point (18 atoms, 16 k-points, spin-polarised): 29 s on 16 vCPUs (Intel Xeon).", "Together these used 33 vCPU-minutes."]}}